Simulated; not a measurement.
{"material": "amorphous Ti₀.₈Y₀.₂O₁.₉ on monolayer MoS₂", "family": "amorphous insulators on monolayer channels", "design": {"channel": "MoS2", "host": "Ti", "guest": "Y", "share": 0.2, "nitrogen": 0}, "what": "one periodic stack of amorphous Ti₀.₈Y₀.₂O₁.₉ and monolayer MoS₂, with two interfaces", "formula": "Mo12Ti32Y8H8O80S24", "method": "A stack is periodic, with one perfect trigonal prismatic sheet of 12 formula units between the two faces of a film of the insulator. The film was melted and quenched alone by the learned potential PET-MAD, with every mass set to 25 u, and four hydrogens on each face, which extra anions balance (two H₂O in an oxide). Restraints kept it within 21 Å, the anions apart, and each hydrogen on an anion near its face. That potential, with D3's dispersion, laid the sheet on the film and set the stack's height. Then r²SCAN+rVV10 relaxed its atoms for up to about eight steps at Γ, and r²SCAN at one other k-point lined up the sheet and the film's middle by the potentials at their atoms. The insulator's edges are medians over 6 cells of the glass alone, which PET-MAD quenched and r²SCAN relaxed. They are from PBE0 with 1/ε∞ of exact exchange, in one snapshot of PET-MAD's zero-point and 300 K vibrations. The sheet is cut from the 2H crystal, as r²SCAN+rVV10 relaxes that. Its edges are the free sheet's in HSE06, each moved as spin–orbit coupling moves r²SCAN's. The code is our DFT code, but for the crystal, the spin–orbit shifts and the glass's ε∞, which are VASP's.", "check_against_measurements": {"summary": "This method failed its check, against 20 barriers for holes by photoemission on MoS₂ and WS₂ of one or more layers. A change of insulator was 1.31 eV off (root mean square), where 0.5 was allowed and predicting no change gives 1.28. The values were 1.0 eV off, and the worst, one each of TiO₂ and ZnO, 2.5 eV. Three changes of channel on silica were 0.95 eV off, against 0.57. Six conduction edges by internal photoemission were from 0.4 eV too low to 1.4 eV too high. These figures are from before hydrogen was tethered to the anions in the melt. The channel's gap, which the barrier for electrons subtracts, is unchecked, as are the density, the permittivity and the bonds.", "properties": {}}, "caveats": ["The barriers rest on the dipoles of the film's faces, which the potential and the assumed amount of hydrogen set, and the standard errors leave that out. The potential feels no long-range field, and nothing keeps a film unpolarised. So a stack's barriers are for the film's middle, between faces whose own can differ by 2 eV. An insulator that is grown on a sheet may meet it quite differently, and its screening of the sheet's gap isn't included.", "A stack has a gap if r²SCAN gives it over 0.3 eV at its one k-point. The others are averaged in, and the mean is unsound if they are the majority.", "By our own rule, a cell is partly crystallised if its cations' strongest Bragg peak is over half a perfect crystal's. Glassy ones have 0.15 to 0.4 of it, and some lie between.", "The hybrid's gaps of these glasses can miss those of real films by about 2 eV either way. Silica's is 9.9 eV against a measured 8.9 (Afanas'ev and Stesmans, 2000).", "The quick quench leaves defects in some films, such as molecules of water, or silicon with under four anions."], "against_photoemission": "This very pair wasn't compared. In the check's TiO₂ on monolayer MoS₂, the barrier for holes is within 0.1 eV of one group's measured value. In the check's TiO₂ on multilayer MoS₂, the barrier for holes is 2.49 eV above one group's measured value. Those two groups' measurements conflict by about 2.5 eV, once the calculated change with thickness is allowed for. This design may miss by another amount.", "this_stack": {"electron_barrier_ev": 1.121, "hole_barrier_ev": 1.716, "r2scan_gap_at_one_k_point_ev": 2.131}, "mean_of_all_stacks": {"electron_barrier_ev": 1.047, "hole_barrier_ev": 1.788, "percent_with_a_gap": 100.0}, "partly_crystallised": false, "strongest_bragg_peak_of_the_cations": 0.274, "closest_pair_across_without_hydrogen": {"atoms": "S–O", "angstrom": 3.14}, "hydrogens_on_no_anion": 0, "oxygens_with_two_or_more_hydrogens": 1, "quench_ps": 14.1, "structure_from_learned_potential": {"lattice_angstrom": [[11.0, 0.0, 0.0], [-5.5, 9.526, 0.0], [0.0, 0.0, 24.885]], "sites_fractional": [["Mo", 0.1539, 0.6365, 0.0595], ["S", 0.8207, 0.3027, 0.997], ["S", 0.8189, 0.3036, 0.1217], ["Mo", 0.321, 0.97, 0.0589], ["S", 0.9873, 0.6362, 0.9965], ["S", 0.9866, 0.6367, 0.1215], ["Mo", 0.1546, 0.1368, 0.0595], ["S", 0.82, 0.8033, 0.9969], ["S", 0.8207, 0.8025, 0.1218], ["Mo", 0.321, 0.4685, 0.0594], ["S", 0.9864, 0.1358, 0.998], ["S", 0.9875, 0.1361, 0.1225], ["Mo", 0.4867, 0.8025, 0.0591], ["S", 0.1525, 0.4668, 0.9984], ["S", 0.1544, 0.4702, 0.1221], ["Mo", 0.4867, 0.3028, 0.0589], ["S", 0.1546, 0.9703, 0.9966], ["S", 0.1544, 0.9698, 0.1214], ["Mo", 0.654, 0.6359, 0.059], ["S", 0.3201, 0.3028, 0.9966], ["S", 0.3213, 0.3031, 0.1218], ["Mo", 0.8202, 0.9692, 0.0599], ["S", 0.4868, 0.6356, 0.9967], ["S", 0.4876, 0.6358, 0.1212], ["Mo", 0.6528, 0.1363, 0.0591], ["S", 0.3208, 0.8028, 0.9966], ["S", 0.3204, 0.8041, 0.1217], ["Mo", 0.82, 0.4698, 0.0589], ["S", 0.487, 0.1363, 0.9964], ["S", 0.4864, 0.1366, 0.1214], ["Mo", 0.9872, 0.8032, 0.059], ["S", 0.6538, 0.4697, 0.9964], ["S", 0.6536, 0.4696, 0.1213], ["Mo", 0.9861, 0.3018, 0.0603], ["S", 0.654, 0.9696, 0.997], ["S", 0.6528, 0.9701, 0.1217], ["O", 0.6521, 0.856, 0.5954], ["O", 0.3186, 0.2913, 0.2968], ["Ti", 0.3991, 0.0161, 0.3576], ["O", 0.6758, 0.6917, 0.5149], ["O", 0.618, 0.0564, 0.6219], ["Ti", 0.1446, 0.6742, 0.4611], ["O", 0.2763, 0.0607, 0.697], ["Ti", 0.1263, 0.5756, 0.7303], ["Ti", 0.2074, 0.5557, 0.6228], ["O", 0.2319, 0.7718, 0.7652], ["O", 0.3617, 0.9005, 0.669], ["Ti", 0.5161, 0.8521, 0.4321], ["O", 0.0141, 0.6836, 0.4185], ["O", 0.9475, 0.8744, 0.5048], ["Y", 0.0146, 0.2792, 0.5368], ["O", 0.2087, 0.9037, 0.352], ["Ti", 0.8708, 0.967, 0.4555], ["O", 0.6101, 0.7794, 0.737], ["O", 0.3154, 0.4055, 0.8371], ["O", 0.0449, 0.6882, 0.5264], ["O", 0.7673, 0.7276, 0.6636], ["O", 0.919, 0.6372, 0.848], ["O", 0.1198, 0.4906, 0.4733], ["Y", 0.4483, 0.5335, 0.7667], ["O", 0.8227, 0.2086, 0.7197], ["O", 0.5228, 0.5532, 0.6027], ["Y", 0.8278, 0.6364, 0.4846], ["Y", 0.0823, 0.8701, 0.8301], ["Ti", 0.1568, 0.3947, 0.8425], ["O", 0.827, 0.025, 0.5259], ["O", 0.3937, 0.5652, 0.5047], ["O", 0.02, 0.2729, 0.7851], ["O", 0.7859, 0.2306, 0.5491], ["O", 0.8066, 0.7482, 0.4115], ["O", 0.9399, 0.1884, 0.6284], ["Ti", 0.2542, 0.1537, 0.7519], ["O", 0.0456, 0.8401, 0.6014], ["O", 0.0819, 0.0727, 0.7886], ["O", 0.355, 0.7008, 0.5928], ["O", 0.9387, 0.7667, 0.7564], ["O", 0.0215, 0.4821, 0.5877], ["O", 0.7682, 0.1052, 0.8241], ["Ti", 0.5842, 0.8712, 0.2871], ["O", 0.5165, 0.4529, 0.6912], ["O", 0.6583, 0.765, 0.3121], ["Ti", 0.6398, 0.6658, 0.3738], ["O", 0.5266, 0.9624, 0.7529], ["O", 0.2063, 0.271, 0.7008], ["Y", 0.5071, 0.8248, 0.6635], ["O", 0.9326, 0.3993, 0.8637], ["O", 0.4858, 0.1824, 0.3216], ["O", 0.2187, 0.5698, 0.8854], ["Ti", 0.5935, 0.3515, 0.7376], ["O", 0.7476, 0.4171, 0.4816], ["Ti", 0.296, 0.5141, 0.4471], ["O", 0.2413, 0.8729, 0.4811], ["O", 0.2332, 0.8168, 0.8707], ["O", 0.5529, 0.1956, 0.7044], ["Ti", 0.539, 0.6882, 0.5495], ["O", 0.2917, 0.0368, 0.5589], ["Ti", 0.3545, 0.9563, 0.7372], ["Ti", 0.6601, 0.0232, 0.5522], ["O", 0.8192, 0.5826, 0.5874], ["Ti", 0.2956, 0.7268, 0.8341], ["O", 0.1995, 0.076, 0.4831], ["O", 0.5361, 0.0844, 0.5223], ["O", 0.6669, 0.5672, 0.7795], ["O", 0.5782, 0.4802, 0.3635], ["O", 0.2219, 0.4044, 0.596], ["O", 0.7098, 0.9343, 0.4205], ["Y", 0.8912, 0.9379, 0.6031], ["Ti", 0.43, 0.3012, 0.3523], ["O", 0.2216, 0.3105, 0.494], ["O", 0.4224, 0.3061, 0.7713], ["O", 0.8046, 0.9069, 0.8007], ["O", 0.2804, 0.3607, 0.3973], ["O", 0.7178, 0.3535, 0.7916], ["O", 0.1169, 0.6565, 0.6628], ["O", 0.349, 0.1541, 0.405], ["Y", 0.4318, 0.1052, 0.6277], ["O", 0.4602, 0.7746, 0.2345], ["O", 0.4841, 0.908, 0.3369], ["O", 0.9904, 0.1599, 0.4498], ["O", 0.2916, 0.0286, 0.7941], ["O", 0.9352, 0.7835, 0.3095], ["Ti", 0.8378, 0.5786, 0.7857], ["Ti", 0.0129, 0.2232, 0.6956], ["O", 0.7578, 0.4707, 0.6897], ["Y", 0.7907, 0.2884, 0.641], ["Ti", 0.3819, 0.0728, 0.4782], ["O", 0.4601, 0.2587, 0.5052], ["O", 0.3611, 0.2667, 0.6118], ["O", 0.6275, 0.3236, 0.5998], ["Ti", 0.2659, 0.2093, 0.5455], ["O", 0.0309, 0.9944, 0.4006], ["O", 0.0466, 0.2297, 0.8818], ["O", 0.0901, 0.1143, 0.5698], ["Ti", 0.1705, 0.187, 0.4317], ["Ti", 0.0025, 0.6475, 0.601], ["O", 0.9105, 0.9928, 0.6959], ["O", 0.4956, 0.6656, 0.4089], ["O", 0.9653, 0.5007, 0.7648], ["Ti", 0.8161, 0.8285, 0.7319], ["Ti", 0.1163, 0.8979, 0.5312], ["O", 0.7282, 0.0307, 0.2598], ["Ti", 0.9539, 0.0923, 0.831], ["Ti", 0.6297, 0.9118, 0.7946], ["Ti", 0.3562, 0.4109, 0.6449], ["O", 0.2377, 0.554, 0.7854], ["Ti", 0.8376, 0.2758, 0.7859], ["Ti", 0.6799, 0.546, 0.6407], ["O", 0.5376, 0.8546, 0.5036], ["O", 0.3069, 0.7027, 0.4286], ["O", 0.0713, 0.4139, 0.6877], ["Ti", 0.6437, 0.2891, 0.5286], ["Ti", 0.0254, 0.8349, 0.3727], ["O", 0.471, 0.0066, 0.4258], ["O", 0.3436, 0.5748, 0.6826], ["O", 0.4894, 0.7902, 0.838], ["O", 0.98, 0.9653, 0.8824], ["H", 0.2606, 0.3327, 0.3024], ["H", 0.7237, 0.0969, 0.2359], ["H", 0.4759, 0.7254, 0.2058], ["H", 0.8586, 0.7982, 0.2991], ["H", 0.9271, 0.4877, 0.8636], ["H", 0.0276, 0.0207, 0.9136], ["H", 0.1671, 0.5806, 0.9145], ["H", 0.8921, 0.3496, 0.8969]]}, "structure_after_r2scan": {"lattice_angstrom": [[11.0, 0.0, 0.0], [-5.5, 9.526, 0.0], [0.0, 0.0, 24.885]], "sites_fractional": [["Mo", 0.1375, 0.5827, 0.0579], ["S", 0.8047, 0.2493, 0.9951], ["S", 0.8029, 0.2493, 0.1207], ["Mo", 0.3039, 0.9161, 0.0578], ["S", 0.9709, 0.5829, 0.9948], ["S", 0.9705, 0.5826, 0.1204], ["Mo", 0.1375, 0.0828, 0.0586], ["S", 0.8036, 0.7494, 0.9951], ["S", 0.8039, 0.7487, 0.1209], ["Mo", 0.304, 0.4156, 0.0582], ["S", 0.9702, 0.0826, 0.9967], ["S", 0.9702, 0.0822, 0.1215], ["Mo", 0.4706, 0.7493, 0.0579], ["S", 0.1368, 0.4145, 0.9959], ["S", 0.1377, 0.4166, 0.1211], ["Mo", 0.4706, 0.2492, 0.0579], ["S", 0.1372, 0.9167, 0.9952], ["S", 0.1372, 0.9153, 0.1208], ["Mo", 0.6373, 0.5826, 0.0579], ["S", 0.3035, 0.2489, 0.9953], ["S", 0.3047, 0.2495, 0.121], ["Mo", 0.8035, 0.9153, 0.0584], ["S", 0.4703, 0.5822, 0.9951], ["S", 0.4707, 0.5828, 0.1208], ["Mo", 0.6371, 0.0823, 0.0577], ["S", 0.3048, 0.7502, 0.9953], ["S", 0.3035, 0.7493, 0.1205], ["Mo", 0.8038, 0.416, 0.0577], ["S", 0.4706, 0.0826, 0.9949], ["S", 0.4707, 0.0823, 0.1206], ["Mo", 0.9705, 0.7494, 0.0578], ["S", 0.6369, 0.4159, 0.995], ["S", 0.6375, 0.4159, 0.1205], ["Mo", 0.9705, 0.2493, 0.0587], ["S", 0.6376, 0.9155, 0.995], ["S", 0.6368, 0.9158, 0.1206], ["O", 0.6583, 0.88, 0.5967], ["O", 0.3289, 0.3174, 0.3001], ["Ti", 0.4183, 0.0473, 0.3575], ["O", 0.7234, 0.7216, 0.5396], ["O", 0.6276, 0.0835, 0.6227], ["Ti", 0.1575, 0.7015, 0.46], ["O", 0.2563, 0.0538, 0.6943], ["Ti", 0.1277, 0.5773, 0.729], ["Ti", 0.2229, 0.5684, 0.6212], ["O", 0.2325, 0.7734, 0.7631], ["O", 0.3651, 0.9133, 0.6661], ["Ti", 0.5309, 0.8817, 0.4341], ["O", 0.0298, 0.717, 0.4161], ["O", 0.9631, 0.9057, 0.4993], ["Y", 0.0241, 0.3011, 0.5359], ["O", 0.2285, 0.9395, 0.3509], ["Ti", 0.885, 0.0006, 0.4531], ["O", 0.6158, 0.7847, 0.7339], ["O", 0.3105, 0.4173, 0.8446], ["O", 0.0472, 0.7063, 0.5223], ["O", 0.7699, 0.7318, 0.6626], ["O", 0.9231, 0.6367, 0.8455], ["O", 0.1428, 0.5222, 0.4739], ["Y", 0.448, 0.544, 0.7754], ["O", 0.8211, 0.2197, 0.7157], ["O", 0.5243, 0.5638, 0.6084], ["Y", 0.84, 0.6689, 0.4801], ["Y", 0.0784, 0.8692, 0.8285], ["Ti", 0.1466, 0.396, 0.8455], ["O", 0.8353, 0.0485, 0.5236], ["O", 0.438, 0.5917, 0.5017], ["O", 0.0147, 0.2726, 0.7852], ["O", 0.7943, 0.2594, 0.5492], ["O", 0.8153, 0.7842, 0.4118], ["O", 0.9404, 0.2055, 0.6235], ["Ti", 0.2433, 0.1516, 0.7501], ["O", 0.045, 0.8523, 0.5973], ["O", 0.0725, 0.0689, 0.7856], ["O", 0.3767, 0.7115, 0.5917], ["O", 0.9283, 0.7647, 0.7554], ["O", 0.0475, 0.5019, 0.5827], ["O", 0.763, 0.1043, 0.821], ["Ti", 0.5917, 0.899, 0.2835], ["O", 0.5122, 0.4635, 0.6965], ["O", 0.6745, 0.8014, 0.3084], ["Ti", 0.6552, 0.6999, 0.37], ["O", 0.5237, 0.9596, 0.751], ["O", 0.1977, 0.2751, 0.6992], ["Y", 0.5142, 0.842, 0.6644], ["O", 0.9271, 0.3973, 0.8626], ["O", 0.5092, 0.2164, 0.3221], ["O", 0.2043, 0.5746, 0.8859], ["Ti", 0.5771, 0.3485, 0.7463], ["O", 0.7539, 0.4503, 0.4869], ["Ti", 0.3174, 0.5452, 0.4485], ["O", 0.2532, 0.8976, 0.4809], ["O", 0.2373, 0.8255, 0.8678], ["O", 0.5162, 0.1818, 0.7155], ["Ti", 0.554, 0.7004, 0.5562], ["O", 0.2987, 0.0573, 0.559], ["Ti", 0.3544, 0.9672, 0.7347], ["Ti", 0.6701, 0.0502, 0.554], ["O", 0.8496, 0.5685, 0.6113], ["Ti", 0.2909, 0.7272, 0.8318], ["O", 0.2139, 0.1046, 0.4827], ["O", 0.544, 0.1088, 0.524], ["O", 0.6549, 0.5549, 0.788], ["O", 0.596, 0.5127, 0.3629], ["O", 0.2323, 0.4127, 0.5961], ["O", 0.7249, 0.9703, 0.4193], ["Y", 0.8852, 0.9343, 0.5945], ["Ti", 0.4506, 0.3307, 0.3523], ["O", 0.2354, 0.3377, 0.4952], ["O", 0.4018, 0.312, 0.7743], ["O", 0.8024, 0.9094, 0.7978], ["O", 0.2933, 0.3968, 0.3991], ["O", 0.7111, 0.348, 0.7949], ["O", 0.1338, 0.6707, 0.6607], ["O", 0.3686, 0.1916, 0.4056], ["Y", 0.4389, 0.1213, 0.629], ["O", 0.465, 0.7903, 0.2332], ["O", 0.497, 0.9388, 0.3344], ["O", 0.0067, 0.1934, 0.449], ["O", 0.2861, 0.0311, 0.792], ["O", 0.9461, 0.8074, 0.3104], ["Ti", 0.8315, 0.5772, 0.7845], ["Ti", 0.0005, 0.2231, 0.6911], ["O", 0.7357, 0.4639, 0.7001], ["Y", 0.822, 0.3357, 0.6383], ["Ti", 0.3943, 0.1006, 0.4796], ["O", 0.4689, 0.2828, 0.508], ["O", 0.3653, 0.2781, 0.6152], ["O", 0.6298, 0.3461, 0.6034], ["Ti", 0.2707, 0.232, 0.5486], ["O", 0.0499, 0.0285, 0.3986], ["O", 0.036, 0.2259, 0.882], ["O", 0.094, 0.1278, 0.5689], ["Ti", 0.1874, 0.2199, 0.4322], ["Ti", 0.0287, 0.6704, 0.6008], ["O", 0.9089, 0.0046, 0.6906], ["O", 0.5157, 0.7003, 0.4067], ["O", 0.9596, 0.5, 0.761], ["Ti", 0.8206, 0.8412, 0.7279], ["Ti", 0.1266, 0.9217, 0.5289], ["O", 0.7227, 0.0609, 0.2526], ["Ti", 0.9478, 0.094, 0.8293], ["Ti", 0.6263, 0.9085, 0.7923], ["Ti", 0.3488, 0.4109, 0.6525], ["O", 0.2256, 0.5489, 0.7862], ["Ti", 0.8337, 0.2778, 0.784], ["Ti", 0.6745, 0.5456, 0.6451], ["O", 0.5544, 0.8819, 0.504], ["O", 0.3262, 0.7324, 0.4304], ["O", 0.0625, 0.4194, 0.6835], ["Ti", 0.6512, 0.3157, 0.5316], ["Ti", 0.0455, 0.8703, 0.3716], ["O", 0.484, 0.0358, 0.426], ["O", 0.3354, 0.5827, 0.6852], ["O", 0.4824, 0.7703, 0.8315], ["O", 0.9758, 0.9626, 0.8794], ["H", 0.2762, 0.3625, 0.3102], ["H", 0.7245, 0.1494, 0.2513], ["H", 0.4407, 0.6969, 0.2221], ["H", 0.8773, 0.8302, 0.2967], ["H", 0.9232, 0.4868, 0.8624], ["H", 0.012, 0.011, 0.913], ["H", 0.1471, 0.5899, 0.9112], ["H", 0.8797, 0.3432, 0.8944]]}, "definitions": "The barrier for holes is the channel's valence edge less the insulator's, and that for electrons is the insulator's conduction edge less the channel's. By our own rule, the glass's valence edge passes over one filled level for every 20 anions, which in oxides usually puts it 0.2 to 0.7 eV under the highest, and with nitrogen can put it further. Its conduction edge passes over up to as many empty levels that are spread over fewer than ten atoms.", "run_times": ["r²SCAN and HSE06 on the channel in our DFT code, 2 runs (3 to 12 atoms): 8 to 30 s each on 16 vCPUs (AMD EPYC, Intel Xeon).", "melt, quench and vibrations of the glass with PET-MAD, 6 runs (116 atoms): 1,840 to 1,941 s each on 4 vCPUs (AMD EPYC).", "r²SCAN relaxation of the glass in our DFT code, 6 runs (116 atoms): 172 to 366 s each on 16 vCPUs (AMD EPYC).", "levels of the glass in our DFT code, once with HSE06 and twice with dielectric-dependent PBE0, 6 runs (116 atoms): 298 to 775 s each on 16 vCPUs (AMD EPYC, Intel Xeon).", "melt and quench of the film with PET-MAD, 16 runs (128 atoms): 1,854 to 2,181 s each on 4 vCPUs (AMD EPYC).", "relaxation of the sheet on the film with PET-MAD and D3, 16 runs (164 atoms): 467 to 1,077 s each on 4 vCPUs (AMD EPYC).", "r²SCAN+rVV10 relaxation of the stack in our DFT code, 16 runs (164 atoms): 61 to 167 s each on 16 vCPUs (AMD EPYC, Intel Xeon)."]}